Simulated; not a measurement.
{"material": "a (100) superlattice of rutile TiO₂ and SnO₂, with 3 and 3 planes of cations in turn, stress-free", "wanted": "its energy against competing phases", "series": ["a (hkl) superlattice of rutile TiO₂ and SnO₂, with 3 and 3 planes of cations in turn, stress-free: the layers' plane changes", "a (100) superlattice of rutile TiO₂ and SnO₂, stress-free: the number of planes of each changes", "a (100) superlattice of rutile TiO₂ and another oxide, with 3 and 3 planes of cations in turn, stress-free: that oxide changes"], "method": "Plane-wave PAW DFT in VASP 6.6.1 (a patched build, r10), at 0 K and without spin, in a neutral periodic cell, Ti₆Sn₆O₂₄. It has a cutoff of 600 eV, mostly the GW potentials, a correction for Pulay stress, and 18 k-points, moved a quarter of a step off Γ. The learned potential PET-MAD searched for distortions from 34 shaken starts, and PBEsol relaxed its lowest 3 minima and went on from the lowest. Each functional relaxed the atoms and the lattice itself, and went on downhill wherever a vibration at Γ was unstable, alone or with a strain, whose stiffness was taken from the learned potential. So only distortions with this cell's period were tried. Each other phase has its own search and relaxations, in a cell and on a k-mesh of its own. HSE06's energies are for the r²SCAN+rVV10 structures, as PBEsol's on a fine k-mesh plus the hybrid's change from it on a coarse one.", "definitions": "A formula unit is that of the undoped host, TiO₂, with its share of any added or missing atoms. Energies have no zero-point or thermal part, and no surfaces. A cell's framework is the bonds of the cations on Ti's sites, up to 1.3 times each one's mean length. The cell counts as its phase while it keeps most of the ideal framework's bonds, gains few others, and keeps roughly its shape, so it may be tilted, distorted, or rebuilt around a dopant. Coordinations are Hoppe's effective ones. Other compounds of these elements, which weren't tried, may lie lower.", "known_errors": ["Against measurements, where the first method is judged by marks that were set beforehand.", "The enthalpy from undoped rutile to anatase, brookite and α-PbO₂-type TiO₂, in r²SCAN+rVV10, PBEsol, the LDA and HSE06: 3 changes are off by 169%, 287%, 240% and 305% of their mean size (mark 50%); the sign is right in 0, 0, 0 and 0 of 3 (mark 100%). That misses.", "No superlattice has a check against measurements.", "No energy of splitting has a check against measurements.", "In four cases, finer k-meshes moved these energies by up to 1.5 meV per formula unit (6% of that difference), and HSE06's by up to 4 meV (1% of that one).", "The learned potential slightly favours polar forms. Of the first 135 cells that were searched again from another seed, two ended lower, by 1 and 4 meV per formula unit. "], "a_formula_unit_could_split_into": {"rutile TiO₂": 0.5, "rutile SnO₂": 0.5}, "its energy over the compounds into which it could split, in meV per formula unit": {"r²SCAN+rVV10": 67.8, "PBEsol": 69.8, "LDA": 78.1, "HSE06": 67.0, "methods_agree_on_the_sign": "yes"}, "each_phase_in_r²SCAN+rVV10": {"rutile": {"space_group": "P2", "a_b_c_A": [4.678, 4.663, 3.089], "volume_per_formula_unit_A3": 33.69, "mean_bond_A_and_coordination": {"Ti": [1.954, 5.5], "Sn": [2.046, 6.0]}, "framework's_bonds": {"ideal": 72, "lost": 0, "new": 0}, "largest_shift_from_an_ideal_site_A": 0.19, "HSE06_gap_eV": 3.68}, "rutile TiO₂": {"space_group": "P4_2/mnm", "a_b_c_A": [4.584, 4.584, 2.951], "volume_per_formula_unit_A3": 31.0, "mean_bond_A_and_coordination": {"Ti": [1.954, 6.0]}, "framework's_bonds": {"ideal": 48, "lost": 0, "new": 0}, "largest_shift_from_an_ideal_site_A": 0.0, "HSE06_gap_eV": 3.4}, "rutile SnO₂": {"space_group": "P4_2/mnm", "a_b_c_A": [4.747, 4.747, 3.201], "volume_per_formula_unit_A3": 36.07, "mean_bond_A_and_coordination": {"Sn": [2.061, 6.0]}, "framework's_bonds": {"ideal": 48, "lost": 0, "new": 0}, "largest_shift_from_an_ideal_site_A": 0.01, "HSE06_gap_eV": 2.91}}, "run_times": ["a search with the learned potential PET-MAD, 3 runs (24 to 36 atoms): 56 to 167 s each on 16 vCPUs (AMD EPYC, Intel Xeon).", "PBEsol relaxation in VASP, 4 runs (36 atoms): 338 to 877 s each on 32 vCPUs (AMD EPYC, Intel Xeon).", "PBEsol forces on displaced atoms in VASP, 7 runs (36 atoms): 1,000 to 3,403 s each on 32 vCPUs (AMD EPYC, Intel Xeon).", "r²SCAN+rVV10 relaxation in VASP, 2 runs (36 atoms): 876 to 1,349 s each on 32 vCPUs (AMD EPYC, Intel Xeon).", "PBEsol permittivity and Born charges by perturbation theory in VASP, 2 runs (36 atoms): 2,477 to 3,100 s each on 32 vCPUs (AMD EPYC).", "r²SCAN+rVV10 forces on displaced atoms in VASP, 7 runs (36 atoms): 783 to 1,988 s each on 32 vCPUs (AMD EPYC, Intel Xeon).", "r²SCAN+rVV10 relaxation under constant forces in VASP (36 atoms): 2,319 s on 32 vCPUs (AMD EPYC).", "r²SCAN+rVV10 levels on a fine mesh in VASP (36 atoms): 424 s on 32 vCPUs (Intel Xeon).", "PBEsol relaxation under constant forces in VASP (36 atoms): 659 s on 32 vCPUs (AMD EPYC).", "PBEsol levels on a fine mesh in VASP, 2 runs (36 atoms): 210 to 382 s each on 32 vCPUs (AMD EPYC, Intel Xeon).", "LDA relaxation in VASP (36 atoms): 738 s on 32 vCPUs (AMD EPYC).", "LDA forces on displaced atoms in VASP, 2 runs (36 atoms): 1,434 to 1,444 s each on 32 vCPUs (AMD EPYC).", "LDA permittivity and Born charges by perturbation theory in VASP (36 atoms): 3,022 s on 32 vCPUs (AMD EPYC).", "LDA relaxation under constant forces in VASP (36 atoms): 498 s on 32 vCPUs (AMD EPYC).", "LDA levels on a fine mesh in VASP (36 atoms): 403 s on 32 vCPUs (AMD EPYC).", "HSE06 single point in VASP, 3 runs (24 to 36 atoms): 648 to 1,881 s each on 32 vCPUs (AMD EPYC, Intel Xeon).", "dielectric-dependent hybrid single point in VASP (36 atoms): 1,140 s on 32 vCPUs (AMD EPYC).", "PBEsol relaxation in VASP, 6 runs (24 atoms): 154 to 585 s each on 16 vCPUs (AMD EPYC, Intel Xeon).", "PBEsol forces on displaced atoms in VASP, 9 runs (24 atoms): 512 to 931 s each on 16 vCPUs (AMD EPYC, Intel Xeon).", "r²SCAN+rVV10 relaxation in VASP, 3 runs (24 atoms): 811 to 1,492 s each on 16 vCPUs (AMD EPYC).", "PBEsol permittivity and Born charges by perturbation theory in VASP, 2 runs (24 atoms): 1,226 to 1,533 s each on 16 vCPUs (AMD EPYC).", "r²SCAN+rVV10 forces on displaced atoms in VASP, 4 runs (24 atoms): 730 to 854 s each on 16 vCPUs (Intel Xeon).", "LDA relaxation in VASP, 2 runs (24 atoms): 320 to 877 s each on 16 vCPUs (AMD EPYC).", "LDA forces on displaced atoms in VASP, 2 runs (24 atoms): 286 to 532 s each on 16 vCPUs (AMD EPYC, Intel Xeon).", "PBEsol levels on a fine mesh in VASP, 2 runs (24 atoms): 229 to 295 s each on 16 vCPUs (AMD EPYC, Intel Xeon)."]}